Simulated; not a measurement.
{"formula": "CuSbTe2", "space_group": "Pnma", "property": "Mössbauer parameters", "of": {"nucleus": "121Sb"}, "method": {"name": "r²SCAN+rVV10", "program": "dft", "known_error": "In our tests its isomer shifts missed 16 measured ones by 0.5 mm/s on average, and its quadrupole couplings missed 83 measured ones of various elements, three of them Sb's, by 10% in the median."}, "notes": ["The parameters are for atoms at rest. Velocities are for the γ ray of 37.13 keV. The coupling is eQVzz, for the ground level's tabulated quadrupole moment Q of −543 mb (Stone, IAEA, INDC(NDS)-0833, 2021).", "The isomer shift is against InSb, from the density at the nucleus by a straight line that is fitted to the measured shifts of 16 sites. In our tests that line put InSb itself at +0.47 mm/s, and not at zero. How well it ranks similar crystals hasn't been tested.", "Spin–orbit coupling is left out, which can move the gradients at and beside Sb and Te. In our tests it moved some heavy elements' by next to nothing, and Bi's in Bi₂Se₃ by over half.", "The remaining notes are on the crystal's structure and ground state.", "r²SCAN+rVV10 puts Cu's and Ag's filled d levels too high, so such a compound's gap is typically 0.6 to 1.1 eV too narrow, and can close."], "caution": "The crystal's structure or ground state is in some doubt; see the notes after the results.", "values": {"sites": {"Sb": {"isomer_shift_mm_per_s": -4.8, "quadrupole_coupling_mm_per_s": 7.09, "Vzz_1e21_V_per_m2": -16.2, "asymmetry": 0.15, "Vzz_axis": "at 29° to its shortest bond (to Te)"}}}, "structure": {"cell": {"a": 6.811, "b": 4.259, "c": 15.766}, "sites": [["Cu", "4c", 0.2373, 0.25, 0.1723], ["Sb", "4c", 0.2788, 0.25, 0.9442], ["Te", "4c", 0.1106, 0.25, 0.3253], ["Te", "4c", 0.3765, 0.25, 0.5979]], "relaxed_in": "r²SCAN+rVV10", "starting_structure": "a calculated one from the Alexandria database"}, "ground_state": {"method": "r²SCAN+rVV10", "program": "dft", "energy_above_hull_meV_per_atom": 22, "magnetic_order": "none"}, "notes_on_the_results": {"notes": ["By Löwdin's projections, Sb's valence shell holds 1.89 s and 2.84 p electrons, of which the p orbital along the axis of Vzz holds 1.04 electrons, and the two across it 0.90 each on average. These counts move charge from anions to cations, so they compare only between sites with like neighbours, and to about 0.03 electron. In our tests an imbalance of under 0.2 electron followed the gradient poorly. In a few test crystals an s electron was worth about −19 mm/s of shift, and a p electron +1.", "The remaining notes are on the crystal's structure and ground state.", "Learned potentials relaxed some other structures of this formula and put them higher, and DFT didn't calculate them, so one may still be lower."]}, "run_times": {"this_property": ["r²SCAN+rVV10 single point with electric field gradients (16 atoms, 84 k-points): 15 s on 16 vCPUs (AMD EPYC).", "r²SCAN+rVV10 single point (16 atoms, 84 k-points): 22 s on 16 vCPUs (AMD EPYC).", "Together these used 9.9 vCPU-minutes."]}}